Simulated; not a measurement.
{"formula": "Sr2BiSbSe5", "space_group": "Cmc2_1", "property": "Bader charges", "method": {"name": "r²SCAN+rVV10, with Bader's analysis of the density", "program": "our DFT code", "known_error": "In our tests on over 100 crystals, our DFT code's and VASP's mean charges of an element differed by 0.01 e in the median, and by about 0.3 e at most, in perchlorates, where our DFT code's match a calculation with all the electrons."}, "notes": ["Sites are numbered by element in the order of the structure's list, and are given only where an element's atoms differ by 0.05 e or more.", "A Bader charge is not an oxidation state: in a salt it's usually smaller, and in an alloy it also counts how the atoms share the space.", "Our own script averages the atoms' charges, and gives any maximum of the density on a bond between two like atoms of a non-metal or metalloid to those atoms.", "The values leave out spin–orbit coupling.", "The remaining notes are on the crystal's structure and ground state.", "Without spin–orbit coupling, the gap in r²SCAN+rVV10 of a compound of Pb, Bi or Po can be far wider than the real one, as it is in PbTe and Bi₂Te₃.", "With spin–orbit coupling a gap in r²SCAN+rVV10 is usually too narrow, so it needn't be nearer the real one than the gap without."], "structure": {"cell": {"a": 4.278, "b": 18.26, "c": 13.35}, "sites": [["Sr", "4a", 0, 0.1019, 0], ["Sr", "4a", 0, 0.1317, 0.3644], ["Bi", "4a", 0, 0.2189, 0.644], ["Sb", "4a", 0, 0.4568, 0.2221], ["Se", "4a", 0, 0.0624, 0.5945], ["Se", "4a", 0, 0.2712, 0.9946], ["Se", "4a", 0, 0.3201, 0.2979], ["Se", "4a", 0, 0.3726, 0.6792], ["Se", "4a", 0, 0.4934, 0.914]], "relaxed_in": "r²SCAN+rVV10", "starting_structure": "a calculated one from the Alexandria database"}, "values": {"mean_charges_e": {"Sr": 1.54, "Bi": 1.14, "Sb": 0.93, "Se": -1.03}, "charges_of_unlike_sites_e": {"Se1": -0.81, "Se2": -1.07, "Se3": -0.91, "Se4": -1.2, "Se5": -1.14}, "mean_basin_volumes_Å3": {"Sr": 20.3, "Bi": 23.9, "Sb": 25.0, "Se": 34.3}}, "ground_state": {"method": "r²SCAN+rVV10", "program": "our DFT code", "energy_above_hull_meV_per_atom": 89, "magnetic_order": "none"}, "notes_on_the_results": {"notes": ["The remaining notes are on the crystal's structure and ground state.", "Spin–orbit coupling takes the ground state's density of states at the Fermi level from 0.00 to 0.06 per eV per atom."]}, "run_times": {"this_property": ["Our DFT code, r²SCAN+rVV10 single point with Bader charges (18 atoms, 80 k-points): 24 s on 16 vCPUs (AMD EPYC)."]}}